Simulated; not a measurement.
{"formula": "Cu4Au5Ga", "space_group": "P4/mmm", "property": "Mössbauer parameters", "of": {"nucleus": "197Au"}, "method": {"name": "r²SCAN", "program": "dft", "known_error": "Those of linear gold(I) were 11 to 38% too small, and those of square-planar gold(III) up to 1.9 mm/s off, most of all where the measured one is near zero."}, "notes": ["Spin–orbit coupling is left out, which can move the gradients at and beside Au. In our tests it moved some heavy elements' by next to nothing, and Bi's in Bi₂Se₃ by over half."], "caution": "The crystal's structure or ground state is in some doubt; see the notes after the results.", "structure": {"cell": {"a": 3.157, "c": 14.992}, "sites": [["Cu", "2g", 0, 0, 0.0973], ["Cu", "2g", 0, 0, 0.2913], ["Au", "1c", 0.5, 0.5, 0], ["Au", "2h", 0.5, 0.5, 0.1945], ["Au", "2h", 0.5, 0.5, 0.3918], ["Ga", "1b", 0, 0, 0.5]], "relaxed_in": "r²SCAN", "starting_structure": "a calculated one from the Alexandria database"}, "values": {"sites": {"Au1": {"isomer_shift_mm_per_s": null, "quadrupole_splitting_mm_per_s": -0.53, "Vzz_1e21_V_per_m2": -5.04, "asymmetry": 0, "Vzz_axis": "along c (towards a neighbouring Au)"}, "Au2": {"isomer_shift_mm_per_s": null, "quadrupole_splitting_mm_per_s": -0.44, "Vzz_1e21_V_per_m2": -4.18, "asymmetry": 0, "Vzz_axis": "along c (towards a neighbouring Au)"}, "Au3": {"isomer_shift_mm_per_s": null, "quadrupole_splitting_mm_per_s": -0.2, "Vzz_1e21_V_per_m2": -1.92, "asymmetry": 0, "Vzz_axis": "along c (towards a neighbouring Au)"}}}, "ground_state": {"method": "r²SCAN", "program": "dft", "energy_above_hull_meV_per_atom": 41, "magnetic_order": "none"}, "notes_on_the_results": {"notes": ["The parameters are for atoms at rest. Velocities are for the γ ray of 77.3 keV. The splitting has the sign of eQVzz, for the ground level's tabulated quadrupole moment Q of +547 mb (Stone, IAEA, INDC(NDS)-0833, 2021). A site's number counts its element's sites in the structure's order.", "At Au1 the isomer shift comes out as +1.55 mm/s.", "At Au2 the isomer shift comes out as +1.52 mm/s.", "At Au3 the isomer shift comes out as +1.75 mm/s.", "By Löwdin's projections in the DFT code, Au1's d orbitals hold 9.77 electrons, and dxy + dx²−y² − (dxz + dyz)/2 − dz² is +0.01, with z along the axis of Vzz; Au2's d orbitals hold 9.77 electrons, and dxy + dx²−y² − (dxz + dyz)/2 − dz² is +0.01, with z along the axis of Vzz; Au3's d orbitals hold 9.69 electrons, and dxy + dx²−y² − (dxz + dyz)/2 − dz² is 0.00, with z along the axis of Vzz. These counts move charge from anions to cations, so they compare only between sites with like neighbours, and to about 0.03 electron. A positive imbalance makes Vzz more positive, but uneven p orbitals, which aren't counted, often outweigh it.", "The isomer shift is against a source in Pt, from the density at the nucleus by a straight line that is fitted to the measured shifts of 12 sites. It misses those by nearly a fifth of their range, so the shift isn't given as a value.", "The remaining notes are on the crystal's structure and ground state.", "The crystal's relaxation moved far from the starting structure."]}, "run_times": {"this_property": ["r²SCAN single point with electric field gradients (10 atoms, 2,592 k-points): 4.1 min on 4 vCPUs (Intel Xeon).", "r²SCAN single point with electric field gradients on a coarser k-mesh as a check (10 atoms, 1,176 k-points): 87 s on 4 vCPUs (Intel Xeon).", "r²SCAN single point (10 atoms, 576 k-points): 30 s on 4 vCPUs (AMD EPYC).", "Together these used 24 vCPU-minutes."]}}